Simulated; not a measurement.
{"formula": "AgMnIO6", "space_group": "P312", "property": "refractive index and optical absorption", "method": {"name": "r²SCAN by independent particles, moved to HSE06's gap, without excitons, local fields, phonons or spin–orbit coupling", "program": "dft", "known_error": "We have no test on magnets, and in our tests on 54 other crystals with direct gaps over 1.2 eV, it missed the refractive index measured below the gap by 3% on average."}, "notes": ["The onsets share the error of HSE06's gap. In our tests on 44 magnetic insulators of 3d metals, HSE06 missed the measured gap, mostly an edge of absorption, by 0.7 eV on average, and was usually too wide.", "The remaining notes are on the crystal's structure and ground state.", "r²SCAN can choose the wrong magnetic order, or give one to a crystal that really has none."], "caution": "Some of these results are doubtful; see the notes after them.", "values": {"refractive_index_at_long_wavelengths": 2.34, "electronic_permittivity": 5.47, "refractive_index_at_589_nm": 2.62, "refractive_index_at_589_nm_by_polarisation": {"across c": 2.67, "along c": 2.51}, "birefringence_at_long_wavelengths": 0.136, "birefringence_at_589_nm": 0.167, "abbe_number": null, "onset_of_direct_absorption_at_1_per_μm_eV": 2.4, "onset_above_band_gap_eV": 0.46, "onset_of_direct_absorption_at_10_per_μm_eV": 2.68, "direct_absorption_at_589_nm_per_μm": 0.012, "efficiency_of_an_ideal_solar_cell_0.5_μm_thick_by_direct_absorption_percent": 11.6}, "structure": {"cell": {"a": 5.036, "c": 5.172}, "sites": [["Ag", "1a", 0, 0, 0], ["Mn", "1d", "1/3", "2/3", 0.5], ["I", "1f", "2/3", "1/3", 0.5], ["O", "6l", 0.3751, 0.0012, 0.7036]], "relaxed_in": "r²SCAN", "starting_structure": "a calculated one, made by putting other elements into a structure from the Materials Project or the Crystallography Open Database and relaxing it with the learned potential PET-OMat"}, "ground_state": {"method": "r²SCAN", "program": "dft", "energy_above_hull_meV_per_atom": 8, "magnetic_order": "antiferromagnetic", "kind_of_order_is_decided_in_this_method": false}, "notes_on_the_results": {"notes": ["Every transition is moved up by 1.13 eV, which makes the least direct gap 2.09 eV, as in HSE06. The band gap in HSE06 is 1.94 eV, and without phonons nothing is absorbed between the two.", "The transition across r²SCAN's least direct gap is forbidden or nearly so: its Kane energy 2|p|²/m is under 0.01 eV. The first transition at that point whose mean Kane energy is 1 eV or more lies 3.03 eV higher.", "Direct absorption that is under 1 per μm, but can still matter in a thick piece, begins at the least direct gap of 2.09 eV.", "Some polarisation reaches 1 per μm at 2.38 eV, and at 2.47 eV all of them do, a spread of 0.09 eV. By axis, it is first reached at 2.39 eV across c and 2.45 eV along c.", "Up to 9 eV, the mean ε₂, smoothed by 0.1 eV, has 5 peaks, of which the lowest in energy and the most prominent are 5.3 at 3.2 eV, 4.1 at 4.2 eV, 4.3 at 5.7 eV and 3.8 at 7.4 eV.", "Light of 589 nm lies above the direct gap, so the index there is the real part of a complex one, which we haven't tested and which can change fast with the wavelength. The mean index rises by 0.4769 from 656 to 486 nm, for an Abbe number of 3.4, which doesn't count, since the crystal absorbs at or near those wavelengths.", "Sunlight (AM1.5G) offers 15.9 mA/cm² above the band gap of 1.94 eV, of which a film 500 nm thick on a mirror, with no reflection at its front, absorbs 7.8 by direct transitions. With only the radiative loss of a perfect absorber with that gap, a film's efficiency would be 11.6%. That is as uncertain as the absorption near the edge.", "The shift exceeds the gap that it corrects, so the strength of the absorption near the edge is uncertain. Where that absorption is strong, the index is uncertain too, even at long wavelengths. In a magnet one shift for all transitions is crude, and those within an ion's own shell, which colour many such crystals, are missing. If p, d or f levels of I form a band edge, spin–orbit coupling mixes them, which can brighten a weak or forbidden transition, though not one that parity forbids, and can shrink the spread between polarisations.", "The order of its spins splits polarisations that the given structure makes alike, so the spread of the onsets is unsure, and the birefringence may owe something to that order.", "The remaining notes are on the crystal's structure and ground state.", "The magnetic order is undecided, since the lowest states are too close to rank with confidence.", "The gap depends on the order: in r²SCAN and on the same k-points, another state, with a net moment of 3.0 μB per formula unit, has a gap that is 0.39 eV narrower.", "Without a U, the gap in r²SCAN of a compound with moments on an open d shell can be several times too narrow."]}, "run_times": {"this_property": ["HSE06 single point with band energies (18 atoms, 32 k-points, bands at 3 k-points, spin-polarised): 39 s on 16 vCPUs (AMD EPYC).", "r²SCAN single point with independent-particle optics (18 atoms, 224 k-points, 148 bands, k·p interpolation between the k-points, spin-polarised): 1.9 min on 16 vCPUs (Intel Xeon).", "r²SCAN single point with independent-particle optics (18 atoms, 224 k-points, 1 k-point for the optics, 34 empty bands, spin-polarised): 29 s on 16 vCPUs (AMD EPYC).", "Together these used 49 vCPU-minutes."]}}